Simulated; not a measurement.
{"formula": "Na6HgCl8", "space_group": "Fm-3m", "property": "elastic stiffness", "method": {"name": "r²SCAN, from the stresses under strains of about 1% with the atoms relaxed, at 0 K", "program": "dft", "known_error": "In our tests of r²SCAN on semiconductors and insulators without moments, the bulk modulus was typically 6% from the measured one (167 crystals), and the shear modulus 4%, mostly too high (57)."}, "notes": ["The constants are the independent ones, in Voigt's notation.", "The first three moduli are a polycrystal's, as Hill's means of Reuss's and Voigt's bounds, and they give the sound speeds and the Debye temperature. The hydrostatic bulk modulus is a single crystal's, in the limit of zero pressure. The minimum conductivity is Cahill's estimate of what vibrations alone would carry in the same solid fully disordered, at high temperature, and isn't the crystal's.", "An elastically stable crystal can still have unstable vibrations.", "The values leave out spin–orbit coupling.", "The remaining notes are on the crystal's structure and ground state.", "The gap of a halide in r²SCAN is typically 25 to 35% too narrow, by our tests."], "values": {"bulk_modulus_GPa": 22.8, "shear_modulus_GPa": 13.4, "young_modulus_GPa": 33.6, "poisson_ratio": 0.25, "elastically_stable": true, "elastic_constants_GPa": {"C11": 45.7, "C12": 11.3, "C44": 11.3}, "density_g_per_cm3": 2.92, "hydrostatic_bulk_modulus_GPa": 22.8, "bulk_modulus_bounds_GPa": [22.8, 22.8], "shear_modulus_bounds_GPa": [13.2, 13.7], "universal_anisotropy_index": 0.19, "bulk_over_shear_modulus": 1.7, "young_moduli_along_x_y_z_GPa": [41.2, 41.2, 41.2], "linear_compressibilities_along_x_y_z_per_TPa": [14.6, 14.6, 14.6], "longitudinal_sound_speed_km_per_s": 3.73, "transverse_sound_speed_km_per_s": 2.14, "mean_sound_speed_km_per_s": 2.38, "debye_temperature_K": 247, "minimum_lattice_thermal_conductivity_W_per_m_K": 0.54}, "structure": {"cell": {"a": 11.231}, "sites": [["Na", "24d", 0, 0.25, 0.25], ["Hg", "4a", 0, 0, 0], ["Cl", "8c", 0.25, 0.25, 0.25], ["Cl", "24e", 0.24, 0, 0]], "relaxed_in": "r²SCAN", "starting_structure": "a calculated one, made by putting other elements into a structure from the Materials Project or the Crystallography Open Database and relaxing it with the learned potential PET-OMat"}, "ground_state": {"method": "r²SCAN", "program": "dft", "energy_above_hull_meV_per_atom": 3, "magnetic_order": "none"}, "run_times": {"this_property": ["r²SCAN relaxation in a fixed cell for the elastic constants, 2 runs (15 atoms, 4×4×4 k-mesh, 3 steps): 12 to 22 s each on 16 vCPUs."]}}